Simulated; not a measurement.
{"material": "amorphous SiO₂/largely crystalline HfO₂ with an oxide layer of 75% Ca and 25% In", "family": "dipole layers between amorphous silica and largely crystalline hafnia", "design": {"dopant": "In", "codopant": "Ca", "share": 75}, "added_cations_1e14_per_cm2": {"Ca": 5.44, "In": 1.81}, "method": "Learned potentials made this structure. NEP89 quenched the two films, and PET-MAD relaxed them, and then, with every mass set to 25 u, melted the middle of the stack at 5000 K, held it at 3200 K for 4.5 ps, cooled it to 1400 K in 9 ps and then to 100 K, and relaxed it. r²SCAN at 500 eV (PAW, Γ point, dipole correction) then relaxed it for up to 12 steps, towards 0.12 eV/Å. Atoms tagged 0 stayed where the potentials put them, and those tagged 2 moved as one body. The undoped stacks' and crystalline oxides' values were calculated beforehand in the DFT code, with the same PAW files. A threshold shift is the vacuum step of a blank, which is the same stack with a layer of HfO₂, less this stack's.", "check_against_measurements": "This method missed its check: for six elements, differences between mean shifts were 0.32 V off, where 0.25 was allowed and predicting no change gives 0.44. That supports a large change's direction, and not its size. The other quantities are unchecked. No measured shift was compared for Ca. No measured shift was compared for In.", "limits": "There is no silicon channel, gate metal or fixed charge, and the layer was put at the interface by hand. The potentials have no explicit long-range electrostatics. PET-MAD's energies favour large dipoles more than r²SCAN's do, so it probably exaggerates differences between layers. The slab's free faces can set its gap. The melt's height is fixed by an assumed volume for each oxide, which the added thickness mostly repeats.", "note": "This is one small glass. Its step scatters from glass to glass by 0.6 to 1.2 V, depending on the layer, so only the mean of many is a prediction. A state's shares are as the DFT code divides it among the atoms, and another division would give other shares.", "zero_of_the_shifts": "The blank only adds HfO₂ to HfO₂, which should shift nothing, yet its vacuum step lies 0.26 ± 0.05 V from that of the stack with no layer, for an unknown cause. So the zero of these shifts is unsure by about that much, and those from the blank were mostly more negative than the measured ones.", "threshold_shift_of_all_cells_V": {"mean": -0.703, "standard_error": 0.071, "cells": 127, "mean_from_the_stack_with_no_layer": -0.442}, "r2SCAN": {"vacuum_step_hafnia_less_silica_eV": -0.814, "slab_gap_eV": 3.387, "highest_filled_state_shares": {"O": 0.95, "Si": 0.0, "Hf": 0.03, "Ca": 0.01, "In": 0.0}, "lowest_empty_state_shares": {"O": 0.54, "Si": 0.03, "Hf": 0.08, "Ca": 0.06, "In": 0.29}, "threshold_shift_V": -0.882, "largest_force_left_eV_per_angstrom": 0.09, "dopants": {"Ca": {"effective_coordination_number": 4.88, "oxygen_bond_angstrom": 2.355, "share_of_its_oxygens_on_Si": 0.3, "share_of_its_oxygens_on_Hf": 0.8}, "In": {"effective_coordination_number": 4.65, "oxygen_bond_angstrom": 2.144, "share_of_its_oxygens_on_Si": 0.5, "share_of_its_oxygens_on_Hf": 0.6}}, "Si_O_Si_bridges": 42, "oxygens_on_one_Si": 12, "O_O_bonds": 0}, "structure_from_the_learned_potentials": {"cell_angstrom": [10.5, 10.5, 29.0], "elements": "O O O O O Si Si O O O O O O O Si O O Si O O O Si Si Si Si O O Si O O O Si O Si O O O O O O O Si O O O Si O Si O O Si Si O O Si O Si O O Si Si O O O Si O Si O O Si O Si O O O O Hf Hf O Hf Hf O O O O O O O O Hf O O Hf Hf O Hf O Hf Hf O O O Hf O Hf Hf O Hf O Hf O O O O Hf O Hf Hf O Hf O Hf O Hf O O O O O O O O O O O O O O O Hf Hf Hf O O O Ca O O O O Ca Ca O Ca In O Ca O O Ca In", "tags": "00010000110000011110000101110100111110010010011010111110110100111001111021121221221111122221212221111121122211212212122211121112221211222121211211111111111111111", "positions_angstrom": [[8.595, 2.858, 5.339], [7.49, 2.323, 7.649], [4.572, 2.184, 7.933], [8.596, 0.1, 12.586], [8.938, 7.068, 8.59], [7.246, 3.088, 6.24], [4.482, 1.883, 6.344], [7.182, 4.684, 6.523], [9.7, 6.431, 15.484], [4.547, 0.321, 9.755], [0.291, 10.341, 8.004], [3.583, 8.041, 5.887], [9.866, 8.601, 6.297], [5.073, 6.066, 6.451], [10.054, 2.414, 5.941], [9.173, 9.236, 15.702], [1.519, 5.945, 12.658], [4.102, 1.861, 9.449], [4.298, 4.203, 12.526], [5.875, 2.416, 5.66], [7.478, 7.368, 6.489], [3.532, 6.531, 6.491], [8.811, 2.454, 8.571], [4.767, 8.834, 13.605], [6.568, 6.095, 7.026], [0.773, 5.738, 9.187], [2.642, 9.369, 10.667], [1.542, 2.144, 11.175], [2.935, 6.519, 8.012], [5.654, 5.573, 10.879], [10.207, 0.818, 5.603], [3.209, 9.513, 6.475], [7.27, 7.48, 10.98], [9.965, 10.448, 11.746], [4.726, 7.291, 13.18], [9.753, 4.569, 13.295], [8.954, 4.111, 9.17], [2.65, 5.409, 5.677], [6.499, 6.269, 8.647], [4.907, 2.978, 10.313], [4.184, 0.282, 6.099], [2.167, 3.931, 6.218], [3.209, 4.994, 10.204], [8.343, 9.506, 8.116], [10.048, 2.59, 7.551], [9.657, 5.652, 9.4], [1.127, 3.65, 11.532], [9.527, 10.202, 9.013], [9.716, 5.695, 11.08], [0.786, 3.398, 5.515], [6.098, 6.984, 10.064], [2.32, 10.049, 12.081], [9.839, 9.504, 10.433], [4.877, 8.102, 9.798], [0.342, 4.975, 12.182], [2.064, 4.099, 7.853], [3.861, 9.345, 9.543], [2.491, 2.043, 9.838], [1.741, 9.798, 5.879], [9.046, 7.708, 16.295], [8.673, 8.107, 7.321], [3.147, 9.31, 8.077], [0.746, 9.822, 12.622], [2.425, 1.204, 12.236], [7.072, 0.418, 13.222], [3.262, 2.797, 5.814], [2.335, 5.307, 8.923], [6.463, 1.83, 12.743], [8.879, 1.147, 9.464], [4.531, 4.423, 10.942], [6.008, 9.685, 12.963], [0.245, 10.005, 6.413], [4.03, 2.708, 23.594], [10.112, 0.705, 17.808], [1.826, 2.248, 15.926], [1.588, 2.708, 23.655], [6.33, 2.904, 18.48], [2.738, 4.457, 23.229], [9.238, 7.957, 21.64], [5.556, 3.264, 13.874], [0.149, 6.206, 22.13], [9.278, 9.712, 23.591], [5.178, 6.549, 19.953], [2.51, 6.834, 15.532], [4.631, 1.977, 15.036], [10.311, 9.518, 19.91], [6.166, 4.683, 17.744], [9.278, 2.712, 23.593], [6.836, 2.709, 23.648], [2.737, 0.957, 23.228], [6.518, 0.96, 21.83], [10.026, 7.807, 17.652], [7.984, 4.459, 23.222], [0.643, 2.532, 17.616], [1.588, 9.706, 23.653], [0.151, 2.709, 22.125], [9.24, 0.965, 21.637], [6.483, 6.643, 18.246], [3.873, 0.82, 19.433], [2.592, 9.759, 20.033], [0.395, 3.109, 19.742], [5.253, 9.828, 20.043], [2.737, 7.956, 23.231], [5.141, 2.507, 20.024], [9.246, 7.749, 19.537], [5.399, 6.21, 22.12], [6.513, 4.46, 21.831], [7.984, 7.958, 23.222], [2.271, 7.815, 18.354], [3.506, 3.179, 16.356], [3.99, 0.96, 21.643], [3.956, 9.932, 17.886], [6.837, 6.21, 23.646], [4.03, 9.712, 23.6], [8.686, 0.63, 16.272], [3.989, 7.963, 21.644], [3.294, 8.338, 16.512], [7.987, 0.96, 23.22], [1.266, 0.958, 21.839], [0.153, 9.707, 22.124], [7.599, 8.593, 19.029], [9.319, 4.399, 19.492], [9.877, 4.237, 17.457], [5.4, 2.709, 22.122], [4.791, 7.536, 17.654], [8.1, 6.006, 19.361], [9.646, 2.25, 15.664], [1.264, 4.46, 21.843], [1.59, 6.207, 23.661], [4.033, 6.21, 23.597], [0.165, 6.04, 19.968], [6.838, 9.71, 23.648], [2.228, 4.122, 17.692], [2.028, 1.297, 18.603], [9.235, 4.465, 21.638], [3.986, 4.463, 21.641], [9.278, 6.208, 23.602], [8.02, 2.869, 19.518], [1.266, 7.953, 21.842], [1.279, 9.832, 18.471], [5.399, 9.71, 22.125], [4.023, 8.265, 19.488], [4.155, 4.514, 15.053], [6.515, 7.96, 21.832], [7.16, 4.316, 14.366], [7.772, 5.955, 12.467], [4.718, 9.043, 15.211], [1.707, 9.628, 16.433], [7.255, 0.541, 14.835], [7.531, 7.259, 16.623], [1.389, 0.434, 14.762], [8.262, 0.405, 19.629], [0.119, 1.357, 11.234], [2.391, 4.604, 19.864], [3.238, 5.94, 13.782], [3.267, 9.524, 13.258], [5.434, 0.34, 16.345], [4.579, 2.069, 17.674], [7.232, 1.174, 17.561], [0.992, 6.114, 17.074], [9.072, 4.348, 15.262]]}, "structure_after_r2SCAN": {"cell_angstrom": [10.5, 10.5, 29.0], "elements": "O O O O O Si Si O O O O O O O Si O O Si O O O Si Si Si Si O O Si O O O Si O Si O O O O O O O Si O O O Si O Si O O Si Si O O Si O Si O O Si Si O O O Si O Si O O Si O Si O O O O Hf Hf O Hf Hf O O O O O O O O Hf O O Hf Hf O Hf O Hf Hf O O O Hf O Hf Hf O Hf O Hf O O O O Hf O Hf Hf O Hf O Hf O Hf O O O O O O O O O O O O O O O Hf Hf Hf O O O Ca O O O O Ca Ca O Ca In O Ca O O Ca In", "tags": "00010000110000011110000101110100111110010010011010111110110100111001111021121221221111122221212221111121122211212212122211121112221211222121211211111111111111111", "positions_angstrom": [[8.595, 2.858, 5.339], [7.49, 2.323, 7.649], [4.572, 2.184, 7.933], [8.623, 0.076, 12.55], [8.938, 7.068, 8.59], [7.246, 3.088, 6.24], [4.482, 1.883, 6.344], [7.182, 4.684, 6.523], [9.818, 6.352, 15.512], [4.57, 0.31, 9.745], [0.291, 10.341, 8.004], [3.583, 8.041, 5.887], [9.866, 8.601, 6.297], [5.073, 6.066, 6.451], [10.054, 2.414, 5.941], [9.298, 9.172, 15.694], [1.554, 5.917, 12.646], [4.12, 1.848, 9.448], [4.313, 4.178, 12.518], [5.875, 2.416, 5.66], [7.478, 7.368, 6.489], [3.532, 6.531, 6.491], [8.811, 2.454, 8.571], [4.796, 8.821, 13.59], [6.568, 6.095, 7.026], [0.774, 5.748, 9.168], [2.669, 9.351, 10.663], [1.566, 2.124, 11.154], [2.935, 6.519, 8.012], [5.646, 5.558, 10.859], [10.207, 0.818, 5.603], [3.209, 9.513, 6.475], [7.294, 7.434, 10.989], [10.0, 10.423, 11.736], [4.72, 7.287, 13.146], [9.793, 4.527, 13.29], [8.954, 4.113, 9.165], [2.65, 5.409, 5.677], [6.499, 6.269, 8.647], [4.922, 2.966, 10.31], [4.184, 0.282, 6.099], [2.167, 3.931, 6.218], [3.207, 4.973, 10.195], [8.343, 9.506, 8.116], [10.048, 2.59, 7.551], [9.662, 5.652, 9.4], [1.142, 3.625, 11.51], [9.527, 10.202, 9.013], [9.744, 5.673, 11.081], [0.786, 3.398, 5.515], [6.108, 6.967, 10.074], [2.351, 10.042, 12.073], [9.859, 9.488, 10.416], [4.902, 8.101, 9.792], [0.373, 4.95, 12.178], [2.064, 4.099, 7.853], [3.88, 9.337, 9.538], [2.508, 2.026, 9.813], [1.741, 9.798, 5.879], [9.177, 7.649, 16.304], [8.673, 8.107, 7.321], [3.147, 9.31, 8.077], [0.782, 9.795, 12.606], [2.457, 1.196, 12.213], [7.116, 0.392, 13.22], [3.262, 2.797, 5.814], [2.335, 5.307, 8.923], [6.517, 1.813, 12.756], [8.884, 1.147, 9.462], [4.531, 4.409, 10.938], [6.037, 9.671, 12.947], [0.245, 10.005, 6.413], [4.177, 2.634, 23.613], [10.241, 0.641, 17.786], [1.944, 2.17, 15.959], [1.735, 2.633, 23.674], [6.46, 2.825, 18.485], [2.884, 4.383, 23.248], [9.385, 7.882, 21.659], [5.607, 3.253, 13.868], [0.296, 6.132, 22.149], [9.425, 9.638, 23.609], [5.328, 6.47, 19.962], [2.593, 6.77, 15.557], [4.775, 1.946, 15.063], [10.454, 9.454, 19.923], [6.321, 4.602, 17.734], [9.425, 2.637, 23.612], [6.983, 2.635, 23.666], [2.883, 0.882, 23.247], [6.664, 0.885, 21.848], [10.154, 7.752, 17.662], [8.13, 4.384, 23.24], [0.776, 2.463, 17.669], [1.735, 9.631, 23.672], [0.298, 2.634, 22.143], [9.387, 0.891, 21.656], [6.623, 6.559, 18.258], [4.016, 0.743, 19.458], [2.736, 9.684, 20.049], [0.531, 3.045, 19.767], [5.393, 9.753, 20.052], [2.884, 7.881, 23.249], [5.286, 2.436, 20.038], [9.384, 7.683, 19.557], [5.546, 6.135, 22.139], [6.66, 4.385, 21.849], [8.131, 7.884, 23.241], [2.406, 7.75, 18.368], [3.615, 3.115, 16.383], [4.137, 0.885, 21.662], [4.087, 9.855, 17.901], [6.984, 6.135, 23.665], [4.177, 9.637, 23.619], [8.798, 0.578, 16.256], [4.135, 7.889, 21.662], [3.417, 8.254, 16.544], [8.134, 0.885, 23.239], [1.412, 0.884, 21.858], [0.299, 9.632, 22.142], [7.747, 8.532, 19.049], [9.44, 4.33, 19.517], [10.0, 4.161, 17.485], [5.546, 2.634, 22.14], [4.936, 7.465, 17.664], [8.238, 5.942, 19.381], [9.722, 2.205, 15.639], [1.41, 4.385, 21.862], [1.737, 6.132, 23.68], [4.18, 6.135, 23.616], [0.311, 5.966, 19.97], [6.985, 9.635, 23.667], [2.352, 4.053, 17.724], [2.162, 1.229, 18.635], [9.382, 4.39, 21.657], [4.133, 4.388, 21.659], [9.425, 6.134, 23.62], [8.145, 2.798, 19.528], [1.412, 7.879, 21.86], [1.418, 9.762, 18.492], [5.546, 9.635, 22.143], [4.169, 8.193, 19.511], [4.189, 4.458, 15.043], [6.662, 7.886, 21.85], [7.208, 4.305, 14.349], [7.84, 5.933, 12.498], [4.775, 9.009, 15.196], [1.855, 9.568, 16.454], [7.351, 0.463, 14.828], [7.662, 7.204, 16.64], [1.508, 0.362, 14.796], [8.422, 0.346, 19.636], [0.156, 1.322, 11.204], [2.53, 4.529, 19.894], [3.272, 5.906, 13.786], [3.307, 9.544, 13.255], [5.544, 0.275, 16.362], [4.697, 2.002, 17.693], [7.361, 1.12, 17.548], [1.101, 6.043, 17.127], [9.136, 4.296, 15.273]]}, "run_times": ["melt and quench of 2 cells with the learned potential PET-MAD, 64 runs (161 atoms): 2,178 to 7,550 s each on 4 vCPUs (AMD EPYC, Intel Xeon).", "r²SCAN relaxation, 127 runs (161 atoms): 115 to 838 s each on 16 vCPUs (AMD EPYC, Intel Xeon).", "HSE06 single point, 4 runs (161 atoms): 594 to 730 s each on 16 vCPUs (AMD EPYC)."]}